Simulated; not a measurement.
{"formula": "AgAuSn4", "space_group": "I-4m2", "property": "Mössbauer parameters", "of": {"nucleus": "119Sn"}, "method": {"name": "r²SCAN", "program": "dft", "known_error": "In our tests its isomer shifts missed 27 measured ones by 0.12 mm/s on average, and its splittings were typically a quarter off, and too large for tin(II)."}, "notes": ["The parameters are for atoms at rest. Velocities are for the γ ray of 23.87 keV. The splitting has the sign of eQVzz, for the excited level's tabulated quadrupole moment Q of −132 mb (Stone, IAEA, INDC(NDS)-0833, 2021). A site's number counts its element's sites in the structure's order.", "The isomer shift is against CaSnO₃ or SnO₂, from the density at the nucleus by a straight line that is fitted to the measured shifts of 27 sites. How well it ranks similar crystals hasn't been tested.", "Spin–orbit coupling is left out, which can move the gradients at and beside Au and Sn. In our tests it moved some heavy elements' by next to nothing, and Bi's in Bi₂Se₃ by over half.", "The remaining notes are on the crystal's structure and ground state.", "r²SCAN puts grey tin, the reference for Sn, about 0.1 eV per atom too far below white tin, the metal (against the real difference in Mehl et al., arXiv:2010.07168). So a metal's formation energy can be about 0.1 eV too high for each Sn atom, as our fit to measured intermetallics also finds, with a wide scatter. That changes its energy above the hull only where elemental Sn is a competing phase."], "structure": {"cell": {"a": 5.713, "c": 8.906}, "sites": [["Ag", "2a", 0, 0, 0], ["Au", "2c", 0, 0.5, 0.25], ["Sn", "4e", 0, 0, 0.3157], ["Sn", "4f", 0, 0.5, 0.5634]], "relaxed_in": "r²SCAN", "starting_structure": "a calculated one from the Alexandria database"}, "values": {"sites": {"Sn1": {"isomer_shift_mm_per_s": 2.54, "quadrupole_splitting_mm_per_s": -0.49, "Vzz_1e21_V_per_m2": 5.89, "asymmetry": 0.2, "Vzz_axis": "at right angles to c (towards a neighbouring Au)"}, "Sn2": {"isomer_shift_mm_per_s": 2.54, "quadrupole_splitting_mm_per_s": -0.24, "Vzz_1e21_V_per_m2": 2.66, "asymmetry": 0.69, "Vzz_axis": "at right angles to c (towards a neighbouring Ag)"}}, "mean_isomer_shift_mm_per_s": 2.54}, "ground_state": {"method": "r²SCAN", "program": "dft", "energy_above_hull_meV_per_atom": 152, "magnetic_order": "none"}, "notes_on_the_results": {"notes": ["At Sn2, a coarser mesh of k-points changes the quadrupole splitting by 0.01 mm/s.", "By Löwdin's projections, Sn1's valence shell holds 1.65 s and 2.51 p electrons, of which the p orbital along the axis of Vzz holds 0.84 electrons, and the two across it 0.84 each on average; Sn2's valence shell holds 1.65 s and 2.55 p electrons, of which the p orbital along the axis of Vzz holds 0.88 electrons, and the two across it 0.83 each on average. These counts move charge from anions to cations, so they compare only between sites with like neighbours, and to about 0.03 electron. In our tests an imbalance of under 0.2 electron followed the gradient poorly. In a few test crystals an s electron was worth about +3.6 mm/s of shift, and a p electron −0.4."]}, "run_times": {"this_property": ["r²SCAN single point with electric field gradients (6 atoms, 2,800 k-points): 22 s on 16 vCPUs (Intel Xeon).", "r²SCAN single point with electric field gradients (6 atoms, 11×11×11 k-mesh): 31 s on 4 vCPUs (Intel Xeon).", "r²SCAN single point (6 atoms, 600 k-points): 23 s on 4 vCPUs (Intel Xeon).", "Together these used 9.5 vCPU-minutes."]}}